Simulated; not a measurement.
{"formula": "FeB", "space_group": "Pnma", "property": "barrier to an atom's migration", "of": {"atom": "B", "mechanism": "interstitial", "path": "the easiest"}, "method": {"name": "r²SCAN in a supercell, on paths from nudged elastic bands in the learned potential PET-OMat", "program": "The DFT code, with UPET 0.3.1 and ASE 3.30 for the paths", "known_error": ""}, "notes": ["The barrier is the least energy, above the lowest form of one isolated interstitial, at which the hops that were found join into an endless path. The energy to make the interstitial, its binding to other defects, and zero-point motion are left out.", "The supercell has 96 atoms and repeats every 8.1 Å, with the crystal's lattice held. The interstitial is neutral, since the crystal is a metal.", "The potential's own figures and the hops' lengths come from structures that the learned potential PET-OMat relaxed and DFT didn't. The potential was trained on PBE.", "The limiting hop is that of DFT's path, and needn't be the one that sets the potential's own barrier.", "The search follows a limited number of forms and hops, and can miss a lower path.", "Fixed settings of the search for hops, unless a run says otherwise: BFGS relaxes the defect's forms to 0.015 eV/Å or for 150 steps, whichever comes first. Each hop is first relaxed halfway along, in up to 5 of the roomiest ways past the atoms in between. Only hops that may bear on a barrier, and a few more, get a band, by one of those ways. Another way gets one only if its middle lies below that band's top, so a lower way can be missed. A band starts with 5 to 9 images between its ends, and has springs of 1 eV/Å² and the improved tangent. FIRE moves it to 0.3 eV/Å or for 25 steps, and then, with its top image climbing and looser limits for the others, to 0.04 eV/Å or for 80 steps. A band that passes a resting place is split there. A top image that hasn't settled is then moved on its own, by BFGS. A hop is given up if its ends relax to other places, if over 0.12 eV/Å is left on its top image, or if an atom jumps over 2.2 Å between images. In a larger cell BFGS relaxes each form and saddle to 0.01 eV/Å or for 110 steps, with a saddle kept from moving along its unstable mode, or along its band if none is found. It counts as lost there if its fastest atom's distance to one of its 4 nearest neighbours changes by over 0.3 Å. Any band still running 120 minutes into the search is stopped, and so is any relaxation at 180 minutes.", "Fixed settings of the denser bands in PET-OMat: up to 12 hops that still have no saddle, and may decide the easiest path or the barrier that was asked for, get such bands from two starts, and keep the lower. Those have 7 to 35 images between their ends, whatever number the run has set, and springs of 5 eV/Å². FIRE moves them whole for up to 250 steps, and only then do their top images climb, by BFGS. They are given up 220 minutes into the search, and in this potential the search's other two limits on time are 180 minutes longer than usual.", "Fixed settings of DFT's correction of a hop: it takes up to 10 quasi-Newton steps, which start from the potential's force constants and move no atom over 0.2 Å. They end once the next is predicted to change the energy by under 0.02 eV, or 0.06 after the last that is allowed, and that change is added. A saddle whose first forces reach 0.15 eV/Å (rms) is also tested by a step off it, if any step is left.", "The remaining notes are on the crystal's structure and ground state.", "A real form can lie above another if it is made at high pressure or temperature. DFT can also misrank two forms, as r²SCAN puts rutile above anatase, and hcp Co above bcc.", "r²SCAN puts the magnetic metals Cr, Fe and Co too low in energy beside many of their compounds, so one that has been made can seem unstable, most of all where that element is among its competing phases.", "r²SCAN can give a metal moments that are too large, or that the real one lacks, and can choose the wrong order."], "caution": "Some of these results are doubtful; see the notes after them.", "values": {"barrier_eV": 1.17, "path_crosses_the_crystal": "along b", "hops_calculated_in_DFT": [{"between": "two like interstitial sites", "length_Å": 1.96, "saddle_above_the_lowest_form_eV": 1.17}, {"between": "two like interstitial sites", "atoms_move_by_Å": [2.03, 1.92], "saddle_above_the_lowest_form_eV": 1.52}], "neighbours_of_the_moving_atom": {"at_the_limiting_saddle": "2 Fe at 1.76 Å and 2 B at 1.77 Å", "nearest_other_atom_there": "Fe at 2.37 Å", "nearest_Fe_there_had_they_not_moved": "1.33 Å"}, "by_the_learned_potential_alone": {"barrier_without_size_correction_eV": 0.94, "energies_along_the_limiting_hop_without_size_correction_eV": [0.0, 0.33, 0.85, 1.12, 0.85, 0.32, 0.01], "limiting_hop_bows_by_Å": 0.0}}, "structure": {"cell": {"a": 5.488, "b": 2.926, "c": 4.05}, "sites": [["Fe", "4c", 0.1806, 0.25, 0.1207], ["B", "4c", 0.0357, 0.25, 0.6155]], "relaxed_in": "r²SCAN", "starting_structure": "a measured one from the Crystallography Open Database"}, "ground_state": {"method": "r²SCAN", "program": "dft", "energy_above_hull_meV_per_atom": 20, "magnetic_order": "antiferromagnetic"}, "notes_on_the_results": {"notes": ["As the potential relaxes it in this supercell, without DFT, the interstitial is at (0.39, 0.25, 0.46), with 4 B at 1.83 to 1.99 Å and 4 Fe at 1.87 to 1.92 Å.", "The barrier isn't corrected for the strain between the defect and its periodic copies, which is often worth 0.1 eV. The potential's correction, from a cell of 192 atoms (11.9 Å), wasn't applied, since the potential misses r²SCAN's energy for a form or saddle here by over 0.2 eV. The potential's own barrier is about the same in both cells, at 0.94 and 0.94 eV.", "The supercell's net moment is 0.6 μB with the interstitial at rest, and 0.0 at the saddle. Each was started from one pattern of spins, and other states of the spins or orbitals, which weren't searched, could shift the barrier.", "On the potential's interstitial and saddle, r²SCAN found forces of 0.47 eV/Å (rms). Relaxing them in r²SCAN moved atoms by up to 0.09 Å. That took 2 steps for the interstitial and 2 steps for the saddle.", "Of 20 candidate hops, the potential has a finished band for 15. The search dropped 2 of the 20 beforehand, for lying over about 5 eV halfway or for sliding to another resting place. With no correction for the cell's size, it has the limiting hop's top at 1.12 eV. The lowest hops that this calculation left to the potential are one in which 2 atoms move together, by 2.46 and 2.03 Å, with its top at 1.42 eV; one in which 2 atoms move, but not in step, by 2.75 and 1.92 Å, at 1.54 eV; one of 2.91 Å along ⟨122⟩, at 1.54 eV. Those with no finished band include one in which 2 atoms move, by 2.46 and 1.92 Å, whose roughly relaxed middle lies at 1.71 eV.", "Joining hops into one network in all three directions takes 1.52 eV, by a calculation that rests partly on structures which only the potential relaxed.", "To the potential this lattice is stretched, with a mean tension of 4.3 GPa, which can shift its own values. PET-OMat takes no spins as input, and learned mostly from parallel ones.", "In the supercell the potential has 0.94 eV for the saddle that limits its own easiest path, and on the same structures, with no atom moved, a second potential, MACE-MPA-0, has 0.76 eV.", "The remaining notes are on the crystal's structure and ground state.", "The crystal lies 20 meV per atom above another structure of this formula, one from the Materials Project in space group Cmcm.", "In its magnetic order, a distortion strains the crystal by up to 0.3% and shifts atoms by up to 0.04 Å, which is averaged out in the structure that is given."]}, "run_times": {"this_property": ["The learned potential PET-OMat, relaxations and nudged elastic bands for an interstitial's hops, then single points of the smaller cell in MACE-MPA-0 (97 atoms, at least 15 paths, minima and saddles relaxed again with 193 atoms): 3.5 h on 16 vCPUs (AMD EPYC).", "The learned potential PET-OMat, finite-difference Hessian to precondition DFT's steps, 3 runs (97 atoms): 73 to 79 s each on 4 vCPUs (AMD EPYC), summing to 3.8 min.", "r²SCAN single point, 12 runs (97 atoms, 72 k-points, spin-polarised): 3.4 to 5.8 min each on 16 vCPUs (AMD EPYC), summing to 52 min.", "Together these used 69 vCPU-hours."]}}